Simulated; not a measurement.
{"formula": "Ca3Rh4In4", "space_group": "I-43m", "property": "electric field gradients and quadrupole couplings", "method": {"name": "r²SCAN", "program": "dft", "known_error": "In our tests on 74 crystals, 83 quadrupole couplings of various elements lay typically 10% from the measured ones, and within 25% four times in five, though small ones can be far off."}, "notes": ["The gradients are for atoms at rest. Vzz is the tensor's principal value of largest size. A coupling is the size of eQVzz/h, for the isotope's tabulated quadrupole moment Q (Stone, IAEA, INDC(NDS)-0833, 2021).", "Spin–orbit coupling is left out, which can move the gradients at and beside In. In our tests it moved some heavy elements' by next to nothing, and Bi's in Bi₂Se₃ by over half."], "caution": "Some of these results are doubtful; see the notes after them.", "values": {"sites": {"Ca": {"Vzz_1e21_V_per_m2": -4.34, "asymmetry": 0.0, "isotope": "43Ca", "quadrupole_coupling_size_MHz": 4.28, "highest_NQR_line_MHz": 0.917}, "Rh": {"Vzz_1e21_V_per_m2": -3.91, "asymmetry": 0.0}, "In": {"Vzz_1e21_V_per_m2": -17.5, "asymmetry": 0.0, "Vzz_axis": "along ⟨111⟩ (towards a neighbouring Rh)", "isotope": "115In", "quadrupole_coupling_size_MHz": 327, "highest_NQR_line_MHz": 54.5}}}, "structure": {"cell": {"a": 8.008}, "sites": [["Ca", "6b", 0, 0.5, 0.5], ["Rh", "8c", 0.1203, 0.1203, 0.1203], ["In", "8c", 0.3032, 0.3032, 0.3032]], "relaxed_in": "r²SCAN", "starting_structure": "a calculated one from the Alexandria database"}, "ground_state": {"method": "r²SCAN", "program": "dft", "energy_above_hull_meV_per_atom": 67, "magnetic_order": "none"}, "notes_on_the_results": {"notes": ["Among the atoms of In, Vzz lies along 4 different directions.", "By Löwdin's projections, In's p orbital along the axis of Vzz holds 0.76 electrons, and the two across it 0.76 each on average. These counts move charge from anions to cations, so they compare only between sites with like neighbours, and to about 0.03 electron. In our tests an imbalance of under 0.2 electron followed the gradient poorly.", "At Ca and Rh, a coarser mesh of k-points may change the gradient by up to a quarter, or by 0.04 × 10²¹ V/m² where it is small."]}, "run_times": {"this_property": ["r²SCAN single point with electric field gradients, 2 runs (11 atoms): 27 s (7×7×7 k-mesh) and 40 s (9×9×9 k-mesh) on 4 vCPUs (Intel Xeon).", "r²SCAN single point (11 atoms, 7×7×7 k-mesh): 35 s on 4 vCPUs (Intel Xeon).", "Together these used 6.8 vCPU-minutes."]}}